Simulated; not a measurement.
{"formula": "K5LiO2S", "space_group": "P4/mmm", "property": "effective masses", "method": {"name": "r²SCAN+rVV10 without spin–orbit coupling or phonons, as the bare bands' conductivity masses, averaged over each edge's carriers at 300 K", "program": "The DFT code and BoltzTraP2 26.3.1", "known_error": "We have no test on bands as narrow as its holes', whose masses depend strongly on the functional, and whose real carriers often hop as small polarons, while in our tests the electrons' masses of 12 semiconductors were 8% off HSE06's."}, "notes": ["A carrier's mass is the harmonic mean over directions.", "The distance to the next band is the least at one k-point, among the states within 0.1 eV of the edge.", "Values are capped at 50 mₑ. A heavier mass is only rough, and the interpolation's noise can make it far too light.", "The remaining notes are on the crystal's structure and ground state.", "The gap in r²SCAN+rVV10 is typically 20 to 30% too narrow, by our tests."], "structure": {"cell": {"a": 5.103, "c": 8.929}, "sites": [["K", "1a", 0, 0, 0], ["K", "4i", 0, 0.5, 0.2403], ["Li", "1b", 0, 0, 0.5], ["O", "2g", 0, 0, 0.3024], ["S", "1c", 0.5, 0.5, 0]], "relaxed_in": "r²SCAN+rVV10", "starting_structure": "a calculated one, made by putting other elements into a structure from the Materials Project or the Crystallography Open Database and relaxing it with the learned potential PET-OMat"}, "values": {"electron_mass_mₑ": 0.53, "electron_masses_by_direction_mₑ": {"in the ab plane": 0.56, "along c": 0.49}, "electron_density_of_states_mass_mₑ": 0.51, "effective_density_of_conduction_states_at_300_K_per_cm3": 9.3e+18, "conduction_bottom_at": "Γ", "distance_to_the_next_conduction_band_eV": 2.26, "hole_mass_mₑ": 3.7, "hole_masses_by_direction_mₑ": {"in the ab plane": 2.5, "along c": "over 50"}, "hole_density_of_states_mass_mₑ": 9.8, "effective_density_of_valence_states_at_300_K_per_cm3": 7.7e+20, "valence_top_at": "Z", "distance_to_the_next_valence_band_eV": 0.0}, "ground_state": {"method": "r²SCAN+rVV10", "program": "dft", "energy_above_hull_meV_per_atom": 39, "magnetic_order": "none"}, "notes_on_the_results": {"notes": ["Holes, whose edge lies at Z: 2.51 mₑ in the ab plane and 130 along c, with a harmonic mean of 3.73. Their density-of-states mass, with all bands and valleys, is 9.81 mₑ. Two bands meet at the edge, to within 5 meV."]}, "run_times": {"this_property": ["r²SCAN+rVV10 single point with band energies, 3 runs (9 atoms, 75 k-points): from 10 s (bands at 3 k-points) to 14 s (bands at 32 k-points) on 4 vCPUs (Intel Xeon), summing to 34 s.", "r²SCAN+rVV10 single point with band energies, 4 runs (9 atoms, 75 k-points): from 5 s (bands at 247 k-points) to 10 s (bands at 320 k-points) on 16 vCPUs, summing to 33 s.", "BoltzTraP2, band interpolation and Boltzmann transport (9 atoms, 5 bands, 388 irreducible k-points): 10 s on 4 vCPUs (AMD EPYC).", "Together these used 12 vCPU-minutes."]}}